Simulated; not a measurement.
{"material": "amorphous In₅₈Zn₃₇Ga₅ oxide", "family": "amorphous oxide semiconductors", "design": {"base": "In", "second": "Zn", "second_percent": 37, "third": "Ga", "third_percent": 5, "fourth": null, "fourth_percent": 0}, "nominal_atomic_percent": {"Ga": 2.16, "In": 25.05, "O": 56.8, "Zn": 15.98}, "method": "One cell of this glass, which learned potentials quenched from the melt and DFT then relaxed. One cell's values scatter about the glass's. Springs kept the hot anions from pairing. So fast a quench leaves more disorder than a real glass has, and the composition may really crystallise or unmix. VASP then calculated the cells in r²SCAN+rVV10 at one k-point, without spin. A cell counts as relaxed if no force is over 0.15 eV/Å. A learned potential proposes how the ions follow a strain or a field, and directions in which it slides are pinned. That can leave one cell's modulus a fifth too high. The moduli are Voigt's averages, an upper bound. Neighbours are counted within 1.32 times the cation's usual distance to its three nearest anions, and their means are over the cations. The mean bond length averages each kind of bond's median. The formation energy is from the elements' crystals and molecules, whose runs had their own cutoff and k-meshes, with no correction. The electrons' responses are plain r²SCAN's. The spectrum is of independent electrons on a finer mesh, with the empty bands raised by HSE06's shift. Tauc's line is fitted where α is 30,000 to 200,000 per cm, and no gap is given where it ends well below the cells' lowest transitions. The index is at 633 nm, from ε∞ in a finite field, with that spectrum's dispersion.", "check_against_measurements": {"summary": "Against measurements on dense films and bulk glasses of oxides and oxynitrides, this method's mean error, and its root-mean-square error in a change, were: density 1% low and 5% (45 cases); Young's modulus 18% low and 21% (29 cases); index 1% high and 3% (34 cases); dielectric constant κ 3% low and 37% (76 cases); Tauc gap 13% low and 23% (31 cases, and 1 with no value). Over amorphous materials of all sorts, they were 1% high and 2% for 50 bond lengths, and 1% high and 13% for 53 coordination numbers. No formation energy or thermal conductivity was compared.", "properties": {"density": {"bar": "met", "least_change_taken_as_resolved": "12%"}, "Young's modulus": {"bar": "missed, with an error in a change of 21% (23% among films), against a bar of 11% and 64% for predicting no change", "least_change_taken_as_resolved": "26%"}, "refractive index": {"bar": "missed, with an error in a change of 4.1% among films, against a bar of 3.5% and 19% for predicting no change", "least_change_taken_as_resolved": "7%"}, "dielectric constant κ": {"bar": "missed, with an error in a change of 37% (45% among films), against a bar of 15% and 90% for predicting no change", "least_change_taken_as_resolved": "57%"}, "mean bond length": {"bar": "missed, with an error in a change of 2.7% among films, against a bar of 2% and 22% for predicting no change", "least_change_taken_as_resolved": "4%"}, "mean coordination number": {"bar": "missed, with an error in a change of 13% (15% among films), against a bar of 10% and 69% for predicting no change", "least_change_taken_as_resolved": "17%"}}}, "atoms_in_the_cell": {"Ga": 2, "In": 24, "O": 55, "Zn": 16}, "density_g_per_cm3": 6.392, "youngs_modulus_gpa": 112.121, "mean_coordination": 4.952, "mean_bond_length_angstrom": 2.092, "formation_energy_ev_per_atom": -1.71, "bulk_modulus_gpa": 114.174, "shear_modulus_gpa": 41.951, "failures": [], "structure_from_the_learned_potential": {"cubic_cell_side_angstrom": 10.807, "positions_angstrom": {"Ga": [[7.863, 1.997, 4.22], [0.887, 8.316, 4.551]], "In": [[8.484, 2.903, 9.823], [5.744, 4.226, 4.699], [0.708, 5.259, 10.617], [0.564, 2.074, 4.956], [6.164, 2.21, 7.352], [6.043, 7.296, 3.971], [9.198, 7.615, 9.515], [1.883, 8.407, 10.399], [7.387, 6.541, 1.372], [5.336, 2.029, 10.65], [9.976, 5.129, 3.856], [0.621, 9.634, 7.294], [10.25, 2.611, 1.687], [0.82, 2.66, 8.128], [7.524, 10.212, 8.798], [2.579, 3.136, 2.58], [5.371, 8.884, 0.542], [4.08, 10.292, 8.19], [2.399, 0.822, 0.225], [6.053, 10.199, 5.41], [3.888, 5.481, 10.705], [7.908, 10.396, 1.499], [0.868, 5.793, 6.945], [8.825, 7.52, 6.258]], "O": [[3.915, 7.501, 3.959], [5.61, 9.328, 9.318], [9.064, 1.232, 0.533], [7.331, 0.253, 3.731], [9.715, 10.413, 8.358], [4.658, 3.824, 9.801], [2.558, 1.794, 4.426], [9.509, 2.571, 7.899], [5.975, 0.19, 1.037], [5.251, 6.764, 0.792], [10.195, 8.981, 5.421], [2.102, 9.259, 5.625], [4.984, 8.857, 6.725], [1.117, 1.409, 2.041], [8.758, 3.28, 3.11], [2.883, 6.168, 6.445], [0.545, 3.625, 3.403], [10.571, 7.54, 7.715], [0.899, 0.911, 6.766], [0.869, 6.462, 4.644], [8.302, 9.27, 10.537], [4.602, 0.722, 6.532], [0.841, 10.095, 0.226], [5.877, 6.06, 5.705], [7.371, 3.036, 5.684], [9.592, 9.671, 2.501], [6.092, 2.557, 3.394], [6.628, 5.443, 3.05], [2.264, 4.607, 1.103], [9.232, 6.53, 2.583], [6.763, 8.442, 2.167], [0.484, 4.694, 8.633], [3.832, 0.982, 9.565], [7.819, 8.122, 7.949], [2.264, 9.329, 8.537], [7.462, 8.536, 4.982], [9.512, 1.162, 4.901], [1.28, 3.657, 6.263], [9.883, 4.027, 0.275], [0.866, 1.816, 9.971], [4.464, 10.297, 3.867], [7.281, 3.919, 8.28], [6.919, 3.465, 0.333], [10.775, 7.322, 0.103], [2.317, 6.504, 9.879], [7.931, 6.143, 10.257], [9.438, 5.502, 5.902], [1.297, 8.721, 2.826], [5.092, 6.248, 8.791], [7.358, 0.312, 6.809], [4.732, 3.573, 6.578], [3.835, 1.854, 1.485], [3.643, 4.299, 4.015], [3.358, 9.337, 0.908], [6.857, 1.391, 9.217]], "Zn": [[8.886, 9.957, 4.316], [10.303, 7.931, 1.881], [10.323, 0.338, 10.064], [9.268, 0.927, 6.884], [5.922, 7.74, 8.076], [4.574, 5.405, 7.205], [6.389, 4.994, 9.589], [7.083, 3.729, 2.14], [8.583, 4.077, 6.903], [3.346, 8.962, 2.822], [3.546, 7.914, 5.977], [0.53, 10.421, 2.155], [3.113, 3.207, 5.695], [3.149, 0.16, 5.221], [5.155, 0.929, 2.718], [2.769, 5.928, 4.361]]}}, "structure_relaxed_by_dft": {"cubic_cell_side_angstrom": 10.779, "positions_angstrom": {"Ga": [[7.843, 1.992, 4.206], [0.88, 8.29, 4.534]], "In": [[8.469, 2.902, 9.799], [5.735, 4.229, 4.699], [0.711, 5.244, 10.585], [0.56, 2.069, 4.931], [6.155, 2.21, 7.34], [6.016, 7.289, 3.969], [9.181, 7.595, 9.487], [1.872, 8.381, 10.369], [7.369, 6.549, 1.378], [5.317, 2.028, 10.619], [9.941, 5.109, 3.837], [0.613, 9.595, 7.273], [10.234, 2.607, 1.679], [0.821, 2.644, 8.11], [7.506, 10.181, 8.778], [2.585, 3.126, 2.572], [5.364, 8.874, 0.53], [4.069, 10.263, 8.154], [2.402, 0.792, 0.226], [6.04, 10.18, 5.387], [3.883, 5.472, 10.675], [7.887, 10.378, 1.506], [0.854, 5.764, 6.92], [8.789, 7.491, 6.238]], "O": [[3.895, 7.473, 3.943], [5.596, 9.305, 9.282], [9.036, 1.235, 0.54], [7.301, 0.251, 3.708], [9.686, 10.358, 8.349], [4.619, 3.804, 9.759], [2.55, 1.783, 4.411], [9.487, 2.544, 7.888], [5.963, 0.2, 1.018], [5.23, 6.76, 0.811], [10.165, 8.956, 5.42], [2.095, 9.233, 5.617], [4.971, 8.84, 6.696], [1.128, 1.404, 2.041], [8.738, 3.278, 3.099], [2.864, 6.141, 6.429], [0.556, 3.623, 3.39], [10.547, 7.513, 7.701], [0.865, 0.898, 6.748], [0.859, 6.432, 4.619], [8.261, 9.231, 10.526], [4.601, 0.734, 6.502], [0.826, 10.06, 0.227], [5.865, 6.068, 5.712], [7.359, 3.033, 5.676], [9.567, 9.65, 2.504], [6.065, 2.557, 3.39], [6.623, 5.432, 3.058], [2.264, 4.608, 1.111], [9.197, 6.533, 2.596], [6.739, 8.442, 2.177], [0.464, 4.672, 8.611], [3.82, 0.976, 9.526], [7.798, 8.096, 7.93], [2.251, 9.321, 8.523], [7.438, 8.519, 4.969], [9.493, 1.151, 4.872], [1.274, 3.64, 6.246], [9.855, 4.026, 0.277], [0.874, 1.815, 9.958], [4.462, 10.255, 3.852], [7.271, 3.921, 8.261], [6.895, 3.472, 0.321], [10.752, 7.299, 0.102], [2.314, 6.486, 9.839], [7.916, 6.134, 10.243], [9.427, 5.483, 5.892], [1.295, 8.694, 2.804], [5.067, 6.242, 8.787], [7.344, 0.303, 6.789], [4.729, 3.567, 6.563], [3.83, 1.847, 1.474], [3.649, 4.284, 3.997], [3.348, 9.338, 0.887], [6.849, 1.388, 9.197]], "Zn": [[8.856, 9.924, 4.313], [10.285, 7.914, 1.873], [10.292, 0.337, 10.04], [9.261, 0.903, 6.86], [5.905, 7.71, 8.033], [4.54, 5.386, 7.209], [6.385, 4.999, 9.574], [7.052, 3.723, 2.129], [8.587, 4.064, 6.894], [3.337, 8.932, 2.796], [3.535, 7.881, 5.961], [0.527, 10.398, 2.16], [3.112, 3.191, 5.683], [3.138, 0.147, 5.199], [5.147, 0.921, 2.709], [2.75, 5.901, 4.325]]}}, "run_times": ["melt and quench on the learned potential PET-MAD-S 1.6 (with VASP's single points, to correct its pressure), 6 runs (97 to 102 atoms): 2,146 to 3,933 s each on 16 vCPUs (AMD EPYC, Intel Xeon).", "r²SCAN+rVV10 relaxation in VASP, 6 runs (97 to 102 atoms): 686 to 4,652 s each on 16 vCPUs (AMD EPYC, Intel Xeon).", "r²SCAN response to a field in VASP, 4 runs (97 to 102 atoms): 2,072 to 3,839 s each on 16 vCPUs (AMD EPYC, Intel Xeon).", "r²SCAN+rVV10 force constants in VASP, 4 runs (97 to 102 atoms): 2,085 to 2,224 s each on 16 vCPUs (AMD EPYC, Intel Xeon).", "r²SCAN+rVV10 elastic constants in VASP, 5 runs (97 to 102 atoms): 1,989 to 3,378 s each on 16 vCPUs (AMD EPYC, Intel Xeon).", "HSE06 levels in VASP, 4 runs (97 to 102 atoms): 188 to 484 s each on 16 vCPUs (AMD EPYC, Intel Xeon).", "r²SCAN optical spectrum in VASP, 4 runs (97 to 102 atoms): 1,522 to 2,602 s each on 16 vCPUs (AMD EPYC, Intel Xeon).", "r²SCAN+rVV10 elastic constants in VASP, with no result: 3,604 s on 16 vCPUs (AMD EPYC)."]}